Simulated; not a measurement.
{"formula": "NaLi2Bi", "space_group": "Fm-3m", "property": "band gap", "method": {"name": "HSE06, without phonons or spin–orbit coupling, but for the values that name the coupling", "program": "dft", "known_error": "In our tests on 56 compounds of Tl, Pb or Bi, HSE06 without spin–orbit coupling missed the measured gap by 0.5 eV on average, and was usually too wide."}, "notes": ["The change that spin–orbit coupling makes to the gap is from HSE06 made self-consistent with it.", "The gap with the coupling is the one to compare with measurement.", "In our tests on 16 gaps under 4 eV, HSE06 with the coupling was 0.2 eV narrower than measured on average, and it can be 1 eV narrower in an ionic crystal.", "The remaining notes are on the crystal's structure and ground state.", "The ground state's two gaps alone don't show whether spin–orbit coupling has inverted the bands."], "caution": "Some of these results are doubtful; see the notes after them.", "values": {"band_gap_eV": 0.84, "gap_type": "indirect", "valence_top_at": "Γ", "conduction_bottom_at": "X", "least_direct_gap_eV": 1.06, "least_direct_gap_at": "Γ", "band_gap_with_spin_orbit_eV": 0.2, "least_direct_gap_with_spin_orbit_eV": 0.44}, "structure": {"cell": {"a": 6.958}, "sites": [["Na", "4a", 0, 0, 0], ["Li", "8c", 0.25, 0.25, 0.25], ["Bi", "4b", 0.5, 0.5, 0.5]], "relaxed_in": "r²SCAN", "starting_structure": "a calculated one from the Materials Project"}, "ground_state": {"method": "r²SCAN", "program": "dft", "energy_above_hull_meV_per_atom": 0, "band_gap_eV": 0.86, "band_gap_with_spin_orbit_eV": 0.28, "magnetic_order": "none"}, "notes_on_the_results": {"notes": ["In so narrow a gap the coupling may have inverted the bands, which this calculation doesn't check."]}, "run_times": {"this_property": ["HSE06 single point with band energies (4 atoms, 6×6×6 k-mesh, bands at 1 k-point): 7 s on 16 vCPUs (Intel Xeon).", "HSE06+SOC single point (4 atoms, 6×6×6 k-mesh): 16 s on 16 vCPUs (AMD EPYC).", "HSE06+SOC single point with band energies (4 atoms, 6×6×6 k-mesh, bands at 2 k-points): 45 s on 16 vCPUs (Intel Xeon).", "Together these used 18 vCPU-minutes."]}}